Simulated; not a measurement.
{"formula": "Hf4Cu2Zn5", "space_group": "P2/m", "property": "electric field gradients and quadrupole couplings", "method": {"name": "r²SCAN", "program": "dft", "known_error": "In our tests on 74 crystals, 83 quadrupole couplings of various elements lay typically 10% from the measured ones, and within 25% four times in five, though small ones can be far off."}, "notes": ["The gradients are for atoms at rest. Vzz is the tensor's principal value of largest size. A coupling is the size of eQVzz/h, for the isotope's tabulated quadrupole moment Q (Stone, IAEA, INDC(NDS)-0833, 2021). A site's number counts its element's sites in the structure's order.", "Spin–orbit coupling is left out, which can move the gradients at and beside Hf. In our tests it moved some heavy elements' by next to nothing, and Bi's in Bi₂Se₃ by over half."], "caution": "Some of these results are doubtful; see the notes after them.", "values": {"sites": {"Hf1": {"Vzz_1e21_V_per_m2": 14.9, "asymmetry": 0.42, "isotope": "177Hf", "quadrupole_coupling_size_MHz": 1212, "highest_NQR_line_MHz": 255}, "Hf2": {"Vzz_1e21_V_per_m2": 13.7, "asymmetry": 0.92, "isotope": "177Hf", "quadrupole_coupling_size_MHz": 1114, "highest_NQR_line_MHz": 217}, "Cu": {"Vzz_1e21_V_per_m2": -3.59, "asymmetry": 0.9, "Vzz_axis": "towards a neighbouring Cu", "isotope": "63Cu", "quadrupole_coupling_size_MHz": 19.1, "highest_NQR_line_MHz": 10.8}, "Zn1": {"Vzz_1e21_V_per_m2": -7.9, "asymmetry": 0.68, "isotope": "67Zn", "quadrupole_coupling_size_MHz": 23.3, "highest_NQR_line_MHz": 6.5}, "Zn2": {"Vzz_1e21_V_per_m2": -4.83, "asymmetry": 0.22, "isotope": "67Zn", "quadrupole_coupling_size_MHz": 14.2, "highest_NQR_line_MHz": 4.23}, "Zn3": {"Vzz_1e21_V_per_m2": -3.88, "asymmetry": 0.5, "isotope": "67Zn", "quadrupole_coupling_size_MHz": 11.5, "highest_NQR_line_MHz": 3.29}}}, "structure": {"cell": {"a": 6.687, "b": 3.214, "c": 8.624, "beta": 93.81}, "sites": [["Hf", "2m", 0.2414, 0, 0.5589], ["Hf", "2m", 0.3303, 0, 0.1232], ["Cu", "2n", 0.4342, 0.5, 0.3634], ["Zn", "1b", 0, 0.5, 0], ["Zn", "2n", 0.0568, 0.5, 0.3032], ["Zn", "2n", 0.3086, 0.5, 0.8404]], "relaxed_in": "r²SCAN", "starting_structure": "a calculated one from the Alexandria database"}, "ground_state": {"method": "r²SCAN", "program": "dft", "energy_above_hull_meV_per_atom": 121, "magnetic_order": "none"}, "notes_on_the_results": {"notes": ["By Löwdin's projections, Cu's d orbitals hold 9.63 electrons, and dxy + dx²−y² − (dxz + dyz)/2 − dz² is +0.02, with z along the axis of Vzz. These counts move charge from anions to cations, so they compare only between sites with like neighbours, and to about 0.03 electron. A positive imbalance makes Vzz more positive, but uneven p orbitals, which aren't counted, often outweigh it.", "At Hf1, Hf2, Zn1, Zn2 and Zn3, a coarser mesh of k-points may change the gradient by up to a quarter, or by 0.04 × 10²¹ V/m² where it is small.", "Where the asymmetry is near 1, Vzz's sign and axis say little."]}, "run_times": {"this_property": ["r²SCAN single point with electric field gradients, 2 runs (11 atoms): 11 s (480 k-points) and 55 s (960 k-points) on 16 vCPUs.", "r²SCAN single point (11 atoms, 480 k-points): 32 s on 16 vCPUs (Intel Xeon).", "Together these used 26 vCPU-minutes."]}}